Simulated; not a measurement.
{"formula": "MgPd2Au2", "space_group": "C2/m", "property": "optical response and colour of a metal", "method": {"name": "r²SCAN", "program": "dft", "known_error": "In our tests on 21 metals, its reflectance near 633 nm missed the measured one by 4 percentage points in the median, but by 19 to 28 in copper, TiN and AuAl₂, and in an earlier test by 38 in VN."}, "notes": ["The spectrum is that of independent particles, without local fields or spin–orbit coupling. The free electrons' damping isn't calculated, but taken as 0.1 eV. The transitions between bands are smeared by 0.1 eV, and their lifetimes, which would smooth peaks and dips, are left out.", "A reflectance is a flat surface's at normal incidence, and the colour is that of its mirror reflection in daylight. They and ε are means over polarisations. The film is free-standing and has that mean ε, and the sunlight is AM1.5G. The sphere is far smaller than the wavelength, and a value for a range is a mean over photon energy.", "r²SCAN puts the filled d bands of Au too high, so any transitions from them begin too low, in a true metal by some tenths of an eV.", "The lowest plasmon is taken as the first energy at which ε₁ rises through zero with an ε₂ under 2, or under 5 if that zero is sharp."], "values": {"unscreened_plasma_energy_of_free_electrons_eV": 5.47, "least_unscreened_plasma_energy_over_polarisations_eV": 4.76, "polarisation_of_plasmon_and_onset": "in the direction in which the crystal conducts best", "lowest_plasmon_eV": null, "interband_onset_eV": null, "reflectance_percent": {"450 nm": 52, "550 nm": 57, "633 nm": 59, "650 nm": 59}, "permittivity_at_633_nm": {"ε1": -6.4, "ε2": 15}, "interband_ε2": {"0.5 eV": 83, "0.75 eV": 39, "1 eV": 24, "1.25 eV": 18, "1.5 eV": 16, "2 eV": 15, "3 eV": 9.9, "5 eV": 5.0}, "plasmonic_quality_−ε1/ε2_at_633_nm": 0.42, "colour_CIELAB": {"L*": 80, "a*": 0, "b*": 5, "C*": 5}, "sunlight_absorbed_by_an_opaque_piece_percent": 34, "daylight_through_a_10_nm_film_percent": 30, "width_of_hyperbolic_range_eV": 0.0, "absorption_of_a_small_sphere_in_water_um2_per_um3": {"400 to 700 nm": 22, "700 to 1350 nm": 5.6}, "mean_interband_ε2_from_800_to_2500_nm": 31}, "structure": {"cell": {"a": 8.96, "b": 4.017, "c": 9.013, "beta": 90}, "sites": [["Mg", "4i", 0.2463, 0, 0.2458], ["Pd", "4i", 0.3512, 0, 0.9491], ["Pd", "4i", 0.4509, 0, 0.6512], ["Au", "4i", 0.053, 0, 0.8513], ["Au", "4i", 0.15, 0, 0.5498]], "relaxed_in": "r²SCAN", "starting_structure": "a calculated one from the Alexandria database"}, "ground_state": {"method": "r²SCAN", "program": "dft", "energy_above_hull_meV_per_atom": 41, "magnetic_order": "none"}, "notes_on_the_results": {"notes": ["The free electrons' plasma energy is 5.47 eV (6.2 along a, 5.4 along b and 4.8 along c). The plasmon is given for light polarised in the direction in which the crystal conducts best. That polarisation's ε₁ first rises through zero at 6.22 eV, but with an ε₂ of 3.9 that is too damped to count as a plasmon. With such a loss a zero counts only if its width is under a fifth of its energy, and this one's width is more than that energy. That polarisation has no plasmon up to 24 eV.", "For light polarised in the direction in which the crystal conducts best, the ε₂ of the transitions between bands is already over 1 at 0.3 eV, the lowest energy that is looked at, so no onset is given.", "At 633 nm, depending on the polarisation, the reflectance runs from 56 to 61%, a contrast of 5 points.", "The absorption of a small sphere of it in water has no strong, clear peak between 0.5 and 5 eV, but rises to 86 μm² per μm³ by 5 eV. The sphere's plasmon needs ε₁ near −3.5 and a small ε₂.", "From 5.79 eV to 7.81 eV, ε₁ is negative for one polarisation and positive for another. But to count as hyperbolic it has to be larger in size than ε₂ in both, and no such range is 0.05 eV wide. Within that stretch it comes nearest at 7.51 eV, where ε is −0.17 + 3.0i at 34° from a and 0.18 + 3.1i along b."]}, "run_times": {"this_property": ["r²SCAN single point with independent-particle optics (10 atoms, 384 k-points, 192-point k-mesh for the optics, 155 bands, k·p interpolation between the k-points): 48 s on 16 vCPUs (AMD EPYC)."]}}